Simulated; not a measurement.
{"formula": "Mn3Al2Si3O12", "space_group": "Ia-3d", "property": "the elastic constants, and the bulk, shear and Young's moduli, in a hybrid", "method": {"name": "small strains in a hybrid, starting from the crystal as relaxed in PBE0", "program": "dft", "run_in": "PBE0", "as_run": ["The DFT code strained the relaxed crystal in PBE0. Its stresses aren't corrected for its coarse k-mesh, since we make no such correction for a magnetic insulator."], "in_general": "The crystal is strained slightly along each independent direction, in the hybrid that relaxed it and its own magnetic order. Each cell's atoms are relaxed on a coarse k-mesh, and r²SCAN's change of stress on a fine one corrects for that, except in a magnetic or correlated insulator, or where a strain nearly closes r²SCAN's gap. The moduli are Hill's means at 0 K. The DFT code relaxes the crystal and each strained cell's atoms, and gives the stresses. Our own scripts combine them and fit the constants."}, "notes": ["The DFT code strained the relaxed crystal in PBE0. Its stresses aren't corrected for its coarse k-mesh, since we make no such correction for a magnetic insulator."], "values": {"bulk_modulus_in_GPa": 177, "shear_modulus_in_GPa": 93, "Young's_modulus_in_GPa": 238}, "structure": {"cell": {"a": 11.612}, "sites": [["Mn", "24c", 0.125, 0, 0.25], ["Al", "16a", 0, 0, 0], ["Si", "24d", 0.375, 0, 0.25], ["O", "96h", 0.0349, 0.0473, 0.6523]], "relaxed_in": "PBE0", "starting_structure": "a measured one from the Crystallography Open Database"}, "notes_on_the_results": {"notes": ["Elastic constants in GPa (atoms relaxed under strains of about 1%, averaged over magnetic domains): C₁₁ = 304, C₁₂ = 113, C₄₄ = 91.8.", "A polycrystal, by Hill's mean: bulk modulus 177 GPa, shear modulus 93.3 GPa, Young's modulus 238 GPa, Poisson's ratio 0.28."]}, "run_times": {"this_calculation": ["PBE0 relaxation in a fixed cell for the elastic constants, 5 runs (80 atoms, 4 k-points, spin-polarised): from 68 s (2 steps) to 2.2 min (5 steps) on 32 vCPUs, summing to 8.6 min."]}}